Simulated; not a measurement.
{"formula": "ZrCuZn3", "space_group": "P2_1/m", "property": "Bader charges", "method": {"name": "r²SCAN, with Bader's analysis of the density", "program": "our DFT code", "known_error": "In our tests on over 100 crystals, our DFT code's and VASP's mean charges of an element differed by 0.01 e in the median, and by about 0.3 e at most, in perchlorates, where our DFT code's match a calculation with all the electrons."}, "notes": ["Sites are numbered by element in the order of the structure's list, and are given only where an element's atoms differ by 0.05 e or more.", "A Bader charge is not an oxidation state: in a salt it's usually smaller, and in an alloy it also counts how the atoms share the space.", "Our own script averages the atoms' charges, and gives any maximum of the density on a bond between two like atoms of a non-metal or metalloid to those atoms.", "Electrons between the atoms, as in an electride, count as an atom's unless the density has a maximum there."], "structure": {"cell": {"a": 5.914, "b": 4.064, "c": 6.63, "beta": 107.99}, "sites": [["Zr", "2e", 0.1658, 0.25, 0.2013], ["Cu", "2e", 0.81, 0.25, 0.448], ["Zn", "2e", 0.1548, 0.25, 0.7704], ["Zn", "2e", 0.4913, 0.25, 0.626], ["Zn", "2e", 0.6389, 0.25, 0.0332]], "relaxed_in": "r²SCAN", "starting_structure": "a calculated one from the Alexandria database"}, "values": {"mean_charges_e": {"Zr": 1.43, "Cu": -0.34, "Zn": -0.36}, "charges_of_unlike_sites_e": {"Zn1": -0.46, "Zn2": -0.3, "Zn3": -0.34}, "mean_basin_volumes_Å3": {"Zr": 15.6, "Cu": 14.5, "Zn": 15.2}}, "ground_state": {"method": "r²SCAN", "program": "our DFT code", "energy_above_hull_meV_per_atom": 68, "magnetic_order": "none"}, "run_times": {"this_property": ["Our DFT code, r²SCAN single point with Bader charges (10 atoms, 588 k-points): 16 s on 16 vCPUs (AMD EPYC)."]}}